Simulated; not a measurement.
{"formula": "BaFeF4", "space_group": "Cmc2_1", "property": "relaxed structure and ground state", "method": {"name": "r²SCAN+U (U = 2.5 eV on Fe)", "program": "dft", "in_general": "The crystal is relaxed with density functional theory in a plane-wave PAW code, using r²SCAN+U, with spin. That is r²SCAN, a meta-GGA functional, with Dudarev's U of 1.4 eV on Ti, 1 eV on V, 1 eV on Cr, 1.7 eV on Mn, 2.5 eV on Fe, 2.3 eV on Co, 2.4 eV on Ni, 2.7 eV on Mo and 3 eV on W. DFT starts from a learned potential's guess (PET-MAD or PET-OMat) where that lies near the starting structure, and from the starting structure too where the guess goes far. A few collinear magnetic orders are tried wherever a moment survives, and the relaxation keeps the starting symmetry unless such an order, or an order of the orbitals, lowers it. All this is at 0 K, for perfectly ordered crystals, without zero-point energy, spin–orbit coupling or long-range dispersion forces. Each U acts on the metal's d orbitals, made orthogonal to its neighbours' orbitals. Shinagawa et al. fitted the values to oxides' enthalpies and cathodes' voltages (2026, arXiv:2611.35542), and we refitted V's and Fe's to measured enthalpies, since theirs act on other orbitals and are too strong on these. With a U the d electrons can settle in several states, so the DFT code searches for the lowest within the cell. Where its orbitals have less symmetry than the crystal, the atoms are free to follow. Bonding puts some charge into orbitals that are formally empty, most often under 0.4 of an electron for each orbital and spin, but up to about 0.75 in those that point at the anions around trivalent or tetravalent Mn or Ni. So a d shell's printed occupations add up to more than its ion's count, by about 0.3 for a divalent ion in an oxide, 1 for a trivalent one, 2 for a tetravalent one, and 2 to 4.5 where it is formally empty.", "caveats": ["The reference energies of O₂, F₂, Cl₂ and each metal with a U, and most values of U, were fitted to measured formation enthalpies, which may have included this crystal's.", "Iron's U was chosen here to suit measured enthalpies, one measured voltage and the measured band gap of Fe₂O₃."]}, "caution": "Some of these results are doubtful; see the notes after them.", "structure": {"cell": {"a": 4.292, "b": 14.912, "c": 5.719}, "sites": [["Ba", "4a", 0, 0.151, 0], ["Fe", "4a", 0, 0.4124, 0.0349], ["F", "4a", 0, 0.0829, 0.5388], ["F", "4a", 0, 0.3021, 0.2385], ["F", "4a", 0, 0.3248, 0.7626], ["F", "4a", 0, 0.4677, 0.3866]], "relaxed_in": "r²SCAN+U (U = 2.5 eV on Fe)", "starting_structure": "a measured one from the Crystallography Open Database", "before_relaxation": {"space_group": "Cmc2_1", "cell": {"a": 4.24, "b": 14.873, "c": 5.834}, "sites": [["Ba", "4a", 0, 0.1508, 0], ["Fe", "4a", 0, 0.4135, 0.0412], ["F", "4a", 0, 0.0799, 0.5474], ["F", "4a", 0, 0.3011, 0.239], ["F", "4a", 0, 0.331, 0.7636], ["F", "4a", 0, 0.4689, 0.3755]]}}, "values": {"volume_Å3_per_atom": 15.25, "density_g_per_cm3": 4.88, "formation_energy_eV_per_atom": -3.376, "band_gap_eV": 3.35, "least_direct_gap_eV": 3.35, "magnetic_order": "antiferromagnetic", "net_spin_moment_μB_per_formula_unit": 0.0, "largest_atomic_spin_moment_μB": 3.42}, "measured": ["Measured at an unlisted temperature: a = 4.240 Å, b = 14.873 Å and c = 5.834 Å (Averdunk and Hoppe, Zeitschrift für anorganische und allgemeine Chemie 559, 111, 1988; COD 1539611). The relaxed volume is 0.5% smaller. In the measured cell, the relaxed fractional coordinates put every atom within 0.10 Å of its measured place."], "notes_on_the_results": {"notes": ["Relaxed BaFeF₄: space group Cmc2_1, 12 atoms in the primitive cell, 15.25 Å³ per atom, 4.88 g/cm³", "Neighbours: Ba has 11 F at 2.63 to 3.50 Å [2 more F at 4.12 Å]. Fe has 6 F at 1.98 to 2.17 Å [FeF₆ octahedron, angles 77 to 105°]. F1 has 2 Fe at 2.15 Å (176° apart) and 3 Ba (1 at 2.83, 1 at 3.24 and 1 at 3.50 Å). F2 has 1 Fe at 2.02 Å and 3 Ba (1 at 2.63 and 2 at 2.71 Å). F3 has 1 Fe at 2.03 Å and 3 Ba (2 at 2.64 and 1 at 2.93 Å). F4 has 2 Fe at 1.98 and 2.17 Å (138° apart) and 2 Ba at 2.86 Å. The shortest Ba–Fe distance is 3.55 Å and Fe–Fe 3.87 Å.", "Formation energy: −3.376 eV per atom, from bcc Ba (space group Im-3m), Fe's fitted energy and F₂'s fitted energy.", "Magnetism: antiferromagnetic, with no net moment. Spins are opposed in all of the Fe–Fe pairs at 3.87 Å and in all at 4.29 Å. The spins form alternating (112) layers, 2.3 Å apart. The pairs that F bridges at over 140° are Fe–F–Fe at 4.29 Å (176°), all opposed. The moments within atomic spheres, whose radii are about 0.4 of each atom's shortest bond and so grow with it, are Fe ±3.42, F2 ±0.04, F3 ±0.03 μB.", "This is the lowest state found from nine collinear starts. On the structure relaxed from parallel spins, rougher runs with fewer k-points give the states these energies in meV per Fe, by the share of Fe–Fe pairs that are opposed: this order (all at 3.87 Å, all at 4.29 Å and half at 6.02 Å), −18.8; half at 3.87 Å, all at 4.29 Å and half at 6.02 Å, −15.4; none at 3.87 Å, all at 4.29 Å and half at 6.02 Å, −12.1; all at 3.87 Å, none at 4.29 Å and none at 6.02 Å, −7.0; parallel, 0. With the full k-points, and relaxed only where that promised a gain, this state lies 18.8 meV per Fe below parallel spins. This order promised next to none, so its structure is the one to which the parallel start relaxed. The list leaves out further states, from −7.0 up.", "Occupations of the d shells' natural orbitals, out of 1 for each spin, with U = 2.5 eV on Fe: Fe, majority 1.00 × 4, 0.99 and minority 0.99, 0.10, 0.07, 0.03 × 2.", "These electrons may settle in several states, and this is the lowest that a search found in this cell.", "Band gap (r²SCAN+U): 3.35 eV, direct. That is in the zone of the magnetic cell, which is twice as large as the crystal's primitive cell and folds its bands."]}, "run_times": {"this_calculation": ["r²SCAN+U single point, 16 runs: from 6 s (12 atoms, 36 k-points, light settings) to 39 s (12 atoms, 216 k-points, spin-polarised) on 4 vCPUs (AMD EPYC), summing to 4.6 min.", "r²SCAN+U single point, 3 runs (spin-polarised): from 11 s (24 atoms, 18 k-points, light settings) to 51 s (24 atoms, 120 k-points) on 16 vCPUs (AMD EPYC), summing to 86 s.", "r²SCAN+U search for the lowest filling of the orbitals, 2 runs (spin-polarised, light settings): 17 s (24 atoms, 8 k-points) and 78 s (12 atoms, 36 k-points) on 4 vCPUs (AMD EPYC).", "r²SCAN+U relaxation (12 atoms, 48 k-points, spin-polarised, 7 steps): 16 s on 16 vCPUs (Intel Xeon).", "r²SCAN+U single point with band energies, 2 runs (24 atoms, 120 k-points, spin-polarised): 39 s (bands at 19 k-points) and 2.0 min (bands at 84 k-points) on 16 vCPUs (AMD EPYC).", "Together these used 95 vCPU-minutes."]}}